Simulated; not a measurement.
{"formula": "Na4Al3Si3O12Br", "space_group": "P-43n", "property": "elastic stiffness", "method": {"name": "r²SCAN, from the stresses under strains of about 1% with the atoms relaxed, at 0 K", "program": "dft", "known_error": "In our tests of r²SCAN on semiconductors and insulators without moments, the bulk modulus was typically 6% from the measured one (167 crystals), and the shear modulus 4%, mostly too high (57)."}, "notes": ["The constants are the independent ones, in Voigt's notation.", "The first three moduli are a polycrystal's, as Hill's means of Reuss's and Voigt's bounds, and they give the sound speeds and the Debye temperature. The hydrostatic bulk modulus is a single crystal's, in the limit of zero pressure. The minimum conductivity is Cahill's estimate of what vibrations alone would carry in the same solid fully disordered, at high temperature, and isn't the crystal's.", "An elastically stable crystal can still have unstable vibrations.", "The remaining notes are on the crystal's structure and ground state.", "The gap in r²SCAN is typically 20 to 30% too narrow, by our tests."], "structure": {"cell": {"a": 8.925}, "sites": [["Na", "8e", 0.1856, 0.1856, 0.1856], ["Al", "6c", 0.25, 0.5, 0], ["Si", "6d", 0.25, 0, 0.5], ["O", "24i", 0.0595, 0.3601, 0.65], ["Br", "2a", 0, 0, 0]], "relaxed_in": "r²SCAN", "starting_structure": "a measured one from the Crystallography Open Database"}, "values": {"bulk_modulus_GPa": 59.5, "shear_modulus_GPa": 30.5, "young_modulus_GPa": 78.2, "poisson_ratio": 0.28, "elastically_stable": true, "elastic_constants_GPa": {"C11": 91.8, "C12": 43.4, "C44": 35.6}, "density_g_per_cm3": 2.47, "hydrostatic_bulk_modulus_GPa": 59.5, "bulk_modulus_bounds_GPa": [59.5, 59.5], "shear_modulus_bounds_GPa": [30.0, 31.0], "universal_anisotropy_index": 0.17, "bulk_over_shear_modulus": 1.95, "young_moduli_along_x_y_z_GPa": [63.9, 63.9, 63.9], "linear_compressibilities_along_x_y_z_per_TPa": [5.6, 5.6, 5.6], "longitudinal_sound_speed_km_per_s": 6.37, "transverse_sound_speed_km_per_s": 3.51, "mean_sound_speed_km_per_s": 3.92, "debye_temperature_K": 468, "minimum_lattice_thermal_conductivity_W_per_m_K": 1.2}, "ground_state": {"method": "r²SCAN", "program": "dft", "energy_above_hull_meV_per_atom": 0, "magnetic_order": "none"}, "run_times": {"this_property": ["r²SCAN relaxation in a fixed cell for the elastic constants, 3 runs (46 atoms, 32 k-points): from 14 s (1 step) to 46 s (5 steps) on 16 vCPUs (AMD EPYC), summing to 1.8 min."]}}